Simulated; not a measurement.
{"formula": "Ca3GeO4Cl2", "space_group": "Pnma", "property": "refractive index and optical absorption", "method": {"name": "r²SCAN by independent particles, moved to HSE06's gap, without excitons, local fields, phonons or spin–orbit coupling", "program": "dft", "known_error": "In our tests on 54 crystals with direct gaps over 1.2 eV, it missed the refractive index measured below the gap by 3% on average, while Abbe numbers were about a quarter too high, and absorption near the edge was often only half the measured."}, "notes": ["The remaining notes are on the crystal's structure and ground state.", "The gap in r²SCAN is typically 20 to 30% too narrow, by our tests."], "values": {"refractive_index_at_long_wavelengths": 1.74, "electronic_permittivity": 3.02, "refractive_index_at_589_nm": 1.76, "refractive_index_at_589_nm_by_polarisation": {"along a": 1.76, "along b": 1.75, "along c": 1.76}, "birefringence_at_long_wavelengths": 0.01, "birefringence_at_589_nm": 0.011, "abbe_number": 48, "onset_of_direct_absorption_at_1_per_μm_eV": 6.19, "onset_above_band_gap_eV": 0.28, "onset_of_direct_absorption_at_10_per_μm_eV": 6.83, "direct_absorption_at_589_nm_per_μm": 0, "efficiency_of_an_ideal_solar_cell_0.5_μm_thick_by_direct_absorption_percent": 0.0}, "structure": {"cell": {"a": 11.614, "b": 10.354, "c": 5.721}, "sites": [["Ca", "4c", 0.0395, 0.25, 0.1006], ["Ca", "8d", 0.165, 0.5807, 0.3831], ["Ge", "4c", 0.2781, 0.25, 0.3216], ["O", "4c", 0.3353, 0.25, 0.6046], ["O", "4c", 0.3973, 0.25, 0.1275], ["O", "8d", 0.1963, 0.1177, 0.222], ["Cl", "8d", 0.0713, 0.0676, 0.7474]], "relaxed_in": "r²SCAN", "starting_structure": "a measured one from the Crystallography Open Database"}, "ground_state": {"method": "r²SCAN", "program": "dft", "energy_above_hull_meV_per_atom": 4, "magnetic_order": "none"}, "notes_on_the_results": {"notes": ["Every transition is moved up by 0.90 eV, which makes the least direct gap 5.92 eV, as in HSE06. That is also its band gap.", "The transition across r²SCAN's least direct gap, at Γ, is weak: its Kane energy 2|p|²/m is 0.59 eV, as a mean over polarisations (0.00 along a, 1.8 along b and 0.00 along c). The first transition at that point whose mean Kane energy is 1 eV or more lies 0.28 eV higher.", "Some polarisation reaches 1 per μm at 6.02 eV, and at 6.21 eV all of them do, a spread of 0.19 eV. By axis, it is first reached at 6.20 eV along a, 6.02 eV along b and 6.21 eV along c.", "Up to 13 eV, the mean ε₂, smoothed by 0.1 eV, has a peak of 5.2 at 10.0 eV.", "The onsets share the error of HSE06's gap. In our tests on crystals other than halides to which it gave 4 to 6 eV, HSE06 missed 14 measured band gaps by 0.4 eV on average, nearly always too narrow, and 28 edges of absorption by as much, either way."]}, "run_times": {"this_property": ["HSE06 single point with band energies (40 atoms, 8 k-points, bands at 4 k-points): 50 s on 32 vCPUs (AMD EPYC).", "r²SCAN single point with independent-particle optics (40 atoms, 45 k-points, 362 bands, k·p interpolation between the k-points): 69 s on 16 vCPUs (AMD EPYC).", "r²SCAN single point with independent-particle optics (40 atoms, 45 k-points, 1 k-point for the optics, 143 empty bands): 35 s on 16 vCPUs (AMD EPYC).", "Together these used 54 vCPU-minutes."]}}